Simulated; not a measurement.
{"formula": "NdMoO4Br", "space_group": "P-1", "property": "point defect", "of": {"defect": "Nb on Mo's site", "site": ["Mo", "2i", 0.2745, 0.5895, 0.6314]}, "method": {"name": "HSE06 supercell at one k-point, with the atoms held where r²SCAN left them after a search in PBEsol, and corrected for its size", "program": "VASP 6.6.1, with our DFT code for the band gap and the permittivities, and pydefect 0.10.1 for the correction", "known_error": "Only two deep acceptors' levels were checked, which were 0.06 and 0.13 eV deeper than measured; it binds localised holes less deeply than our study in r²SCAN, by up to 2 eV in the widest gaps."}, "notes": ["Charges from +1 to −1 were calculated, in a supercell of 56 atoms whose images lie 10.0 Å apart. There, at one mean-value k-point, away from Γ, VASP relaxed eleven defect structures with PBEsol, and then, with r²SCAN, the best at each charge that the defect held. A relaxation stops, often at its first step in the second functional, once it is predicted to gain under 4 meV more in the first or 8 meV in the second, and that gain is counted. One that runs out of steps may have up to 50 meV left. The size correction (after Kumagai and Oba) uses a static permittivity of 8.5 to 10.4 by axis. Of two sites it is on the one that is lowest at a charge of −1, by 0.07 eV in PBEsol. Its other charges were started only there, and on another site its levels may differ.", "Where Nb has a partly filled d or f shell, its levels are less sure, since its structures and spins come from semilocal functionals, and a hybrid too can misplace such a shell.", "Only the nearest neighbours are listed, so longer bonds may be left out.", "In such a compound of Mo, HSE06's gap may be too wide as well as too narrow, and the levels' depths err with it.", "The remaining notes are on the crystal's structure and ground state.", "Nd is calculated as trivalent, with its 4f electrons held in the core, so their moment and levels are left out. Its PAW file is pslibrary's, regenerated with an added f projector that was set by agreement with VASP.", "The gap in r²SCAN is usually too narrow, but the 4f levels that are left out, above all Pr's and Tb's, can really lie inside a wide gap, and make the real one narrower still."], "caution": "Some of these results are doubtful; see the notes after them.", "values": {"host_band_gap_eV": 3.06, "stable_charges": [0, -1], "further_charges_may_be_stable": true, "transition_levels": [{"charges": "0/-1", "above_valence_band_eV": null, "below_conduction_band_eV": null}]}, "structure": {"cell": {"a": 6.975, "b": 7.435, "c": 11.295, "alpha": 106.49, "beta": 106.85, "gamma": 92.25}, "sites": [["Nd", "2i", 0.1032, 0.3577, 0.2319], ["Nd", "2i", 0.1428, 0.1256, 0.731], ["Mo", "2i", 0.2343, 0.8191, 0.1341], ["Mo", "2i", 0.2745, 0.5895, 0.6314], ["O", "2i", 0.109, 0.021, 0.1794], ["O", "2i", 0.1246, 0.6628, 0.1994], ["O", "2i", 0.1635, 0.7932, 0.6972], ["O", "2i", 0.1761, 0.7326, 0.9652], ["O", "2i", 0.1815, 0.509, 0.4612], ["O", "2i", 0.19, 0.4295, 0.7025], ["O", "2i", 0.4629, 0.3683, 0.3218], ["O", "2i", 0.4957, 0.8685, 0.2066], ["Br", "2i", 0.2449, 0.0338, 0.4827], ["Br", "2i", 0.3056, 0.288, 0.0196]], "relaxed_in": "r²SCAN", "starting_structure": "a calculated one from the Materials Project"}, "ground_state": {"method": "r²SCAN", "program": "our DFT code", "energy_above_hull_meV_per_atom": 0, "magnetic_order_without_4f_moments": "none"}, "notes_on_the_results": {"notes": ["VASP then ran HSE06 on two of the defect's structures and on the perfect cell, with the atoms held. Those are the states that were stable in r²SCAN or might become so, with any other spin that lay lowest in PBEsol but that neither of the two could hold, and the hybrid hasn't tested any other charge. The valence-band top is the perfect cell's highest level, moved by r²SCAN's step from its k-point to the true top, and the gap of 3.1 eV is HSE06's by our DFT code. The 4f electrons of Nd are held in the core, so any band edge, level or trapping that they would bring is left out.", "As the Fermi level rises through the gap, the defect's charge goes from 0 to −1. (0/−1) isn't settled: at a charge of 0, the study in r²SCAN, with self-interaction taken out, traps its hole, and the hybrid binds it less than that study does, and by under 0.6 eV if at all, on a structure from that study. It isn't known whether the defect can turn positive.", "Counting from the valence-band top, the study from r²SCAN's energies, in the same gap, has (0/−1) at 1.08 eV. That study's energy at a charge of 0 isn't plain r²SCAN's, whose self-interaction tends to spread a carrier. The trapped hole's energy is taken from its orbital, as calculated in the same structure without that carrier.", "At a charge of −1, it has 4 O at 1.84 to 1.90 Å, where Mo had 4 O at 1.74 to 1.80 Å.", "With self-interaction taken out, the study in r²SCAN traps a hole 1.08 eV from the valence-band top, at a charge of 0. Methods can differ by half an eV or more on such a carrier, even on one structure.", "These further numbers aren't settled. A state at a charge of 0 isn't counted, since a carrier is bound less than in r²SCAN with its self-interaction taken out. If it is counted, then by HSE06's own states, at 0 and −1, (0/−1) lies 0.45 eV above the valence-band top.", "No starting structure put a second hole into the first one's distortion, so a state with two may lie lower than any here, which would deepen its level or add one.", "Another form of this crystal is 2 meV per atom lower, so this one may be unstable to a distortion that this supercell can't hold."]}, "run_times": {"this_property": ["Our DFT code, r²SCAN single point (28 atoms, 24 k-points): 8 s on 16 vCPUs (AMD EPYC).", "Our DFT code, HSE06 single point with band energies (28 atoms, 24 k-points, bands at 3 k-points): 5.3 min on 32 vCPUs (Intel Xeon).", "Our DFT code, r²SCAN single point with band energies (28 atoms, 48 k-points, bands at 4 k-points): 14 s on 16 vCPUs (AMD EPYC).", "Our DFT code, r²SCAN DFPT Γ-point phonons, permittivity and Born charges with their ground state (28 atoms, 36 k-points, 144-point k-mesh for the field's response in a reduced basis): 98 min on 16 vCPUs (AMD EPYC).", "pydefect, finite-size charge corrections, 19 runs: 2 to 4 s each on 4 vCPUs, summing to 44 s.", "Its runs, timed or not, include those on the perfect crystal, and the semilocal search for the defect's structures."]}}